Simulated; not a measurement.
{"formula": "Ba2CaFeO6", "space_group": "Fm-3m", "property": "plasma frequency and Fermi velocity", "method": {"name": "r²SCAN+U (U = 2.5 eV on Fe)", "program": "The DFT code and BoltzTraP2 26.3.1", "known_error": "In our tests on 28 metals, its plasma frequencies missed the measured ones by 13% in the median and were mostly too high, most of all in the magnets Fe and FeSn, at 1.7 and 2.6 times the measured."}, "notes": ["BoltzTraP2 interpolated the bands from 328 irreducible k-points. The sums over the Fermi surface are at 300 K, without spin–orbit coupling. The plasma frequency is Drude's, unscreened. All electrons are taken to have one mean free path λ, which isn't calculated. Correlations that make electrons heavier are left out.", "These figures depend on the U, and this method can leave a real Mott insulator metallic.", "These are the figures of the magnetic order that is given, and can change much with that order.", "The remaining notes are on the crystal's structure and ground state.", "r²SCAN+U can choose the wrong magnetic order, or give one to a crystal that really has none."], "caution": "The crystal's structure or ground state is in some doubt; see the notes after the results.", "values": {"plasma_frequency_eV": 1.65, "rms_fermi_velocity_1e5_m_per_s": 1.8, "resistivity_times_mean_free_path_1e-16_ohm_m2": 34.4, "spin_polarisation_of_current_percent": -100}, "structure": {"cell": {"a": 8.237}, "sites": [["Ba", "8c", 0.25, 0.25, 0.25], ["Ca", "4a", 0, 0, 0], ["Fe", "4b", 0.5, 0.5, 0.5], ["O", "24e", 0.2753, 0, 0]], "relaxed_in": "r²SCAN+U (U = 2.5 eV on Fe)", "starting_structure": "a calculated one from the Open Quantum Materials Database"}, "ground_state": {"method": "r²SCAN+U", "program": "dft", "energy_above_hull_meV_per_atom": 76, "magnetic_order": "ferromagnetic"}, "notes_on_the_results": {"notes": ["The mean plasma frequency is 0.00 eV for the majority spin and 1.65 eV for the minority spin, which add in squares. In these sums the two spins have 0.00 and 0.45 states per eV and atom. With one relaxation time, the current's spin polarisation is 100%, in favour of the minority spin.", "The remaining notes are on the crystal's structure and ground state.", "The Fe ions lie on a symmetry axis and, by a rough count from the net moment, may have their d level partly filled. Uniform strains that split it led to no clearly lower state, but no run started from a Jahn–Teller distortion that alternates from ion to ion. So r²SCAN+U could have missed a gap that needs such a distortion, or an order of the orbitals or charges.", "The crystal comes out as a metal with its U, which suits insulators: a U favours moments, and an order of charges or orbitals that would open a gap can be missed."]}, "run_times": {"this_property": ["r²SCAN+U single point with band energies, 7 runs (10 atoms, 1,024 k-points, spin-polarised): from 10 s (bands at 29 k-points) to 25 s (bands at 320 k-points) on 16 vCPUs (AMD EPYC), summing to 2.1 min.", "BoltzTraP2, band interpolation and Boltzmann transport, 4 runs (10 atoms, 9 bands): from 4 s (56 irreducible k-points) to 8 s (328 irreducible k-points) on 4 vCPUs (AMD EPYC), summing to 24 s.", "Together these used 36 vCPU-minutes."]}}